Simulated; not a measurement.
{"formula": "Ca2Y2Pt3", "space_group": "R-3m", "property": "Bader charges", "method": {"name": "r²SCAN, with Bader's analysis of the density", "program": "our DFT code", "known_error": "In our tests on over 100 crystals, our DFT code's and VASP's mean charges of an element differed by 0.01 e in the median, and by about 0.3 e at most, in perchlorates, where our DFT code's match a calculation with all the electrons."}, "notes": ["Sites are numbered by element in the order of the structure's list, and are given only where an element's atoms differ by 0.05 e or more.", "A Bader charge is not an oxidation state: in a salt it's usually smaller, and in an alloy it also counts how the atoms share the space.", "Our own script averages the atoms' charges, and gives any maximum of the density on a bond between two like atoms of a non-metal or metalloid to those atoms.", "Electrons between the atoms, as in an electride, count as an atom's unless the density has a maximum there.", "The values leave out spin–orbit coupling."], "structure": {"cell": {"a": 4.862, "c": 24.273}, "sites": [["Ca", "6c", 0, 0, 0.1268], ["Y", "6c", 0, 0, 0.3765], ["Pt", "3a", 0, 0, 0], ["Pt", "6c", 0, 0, 0.2555]], "relaxed_in": "r²SCAN", "starting_structure": "a calculated one from the Alexandria database"}, "values": {"mean_charges_e": {"Ca": 1.31, "Y": 1.69, "Pt": -2.0}, "charges_of_unlike_sites_e": {"Pt1": -1.63, "Pt2": -2.18}, "mean_basin_volumes_Å3": {"Ca": 15.3, "Y": 15.5, "Pt": 34.7}}, "ground_state": {"method": "r²SCAN", "program": "our DFT code", "energy_above_hull_meV_per_atom": 50, "magnetic_order": "none"}, "run_times": {"this_property": ["Our DFT code, r²SCAN single point with Bader charges (7 atoms, 500 k-points): 14 s on 4 vCPUs (AMD EPYC)."]}}